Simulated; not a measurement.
{"formula": "TlInPo2", "space_group": "I4/mcm", "property": "electric field gradients and quadrupole couplings", "method": {"name": "r²SCAN+rVV10", "program": "dft", "known_error": "In our tests on 74 crystals, 83 quadrupole couplings of various elements lay typically 10% from the measured ones, and within 25% four times in five, though small ones can be far off."}, "notes": ["The gradients are for atoms at rest. Vzz is the tensor's principal value of largest size. A coupling is the size of eQVzz/h, for the isotope's tabulated quadrupole moment Q (Stone, IAEA, INDC(NDS)-0833, 2021).", "Spin–orbit coupling is left out, which can move the gradients at and beside Tl, In and Po. In our tests it moved some heavy elements' by next to nothing, and Bi's in Bi₂Se₃ by over half.", "We haven't compared a gradient at Tl and Po with measurement, so the known error doesn't cover it.", "The remaining notes are on the crystal's structure and ground state.", "Rough estimates, from structures that learned potentials relaxed, put some other structures of this formula higher, and DFT didn't calculate them.", "Nearly all the compounds of Po from which the hull is built are copies of like elements' compounds, so a missing competing phase is likelier than usual.", "The ground state's two gaps alone don't show whether spin–orbit coupling has inverted the bands.", "Without spin–orbit coupling, the gap in r²SCAN+rVV10 of a compound of Pb, Bi or Po can be far wider than the real one, as it is in PbTe and Bi₂Te₃.", "With spin–orbit coupling a gap in r²SCAN+rVV10 is usually too narrow, unless the bands are inverted, so it needn't be nearer the real one than the gap without."], "structure": {"cell": {"a": 8.677, "c": 7.33}, "sites": [["Tl", "4a", 0, 0, 0.25], ["In", "4b", 0, 0.5, 0.25], ["Po", "8h", 0.1855, 0.6855, 0]], "relaxed_in": "r²SCAN+rVV10", "starting_structure": "a guess, made by putting other elements into another crystal's structure, with its cell estimated from like compounds, by learned potentials and a fit to DFT's volumes"}, "values": {"sites": {"Tl": {"Vzz_1e21_V_per_m2": 2.41, "asymmetry": 0.0}, "In": {"Vzz_1e21_V_per_m2": -0.27, "asymmetry": 0.0, "Vzz_axis": "along c", "isotope": "115In", "quadrupole_coupling_size_MHz": 5.07, "highest_NQR_line_MHz": 0.845}, "Po": {"Vzz_1e21_V_per_m2": -61.9, "asymmetry": 0.29}}}, "ground_state": {"method": "r²SCAN+rVV10", "program": "dft", "energy_above_hull_meV_per_atom": 0, "magnetic_order": "none"}, "notes_on_the_results": {"notes": ["By Löwdin's projections, In's p orbital along the axis of Vzz holds 0.56 electrons, and the two across it 0.59 each on average. These counts move charge from anions to cations, so they compare only between sites with like neighbours, and to about 0.03 electron. In our tests an imbalance of under 0.2 electron followed the gradient poorly."]}, "run_times": {"this_property": ["r²SCAN+rVV10 single point with electric field gradients (8 atoms, 144 k-points): 21 s on 4 vCPUs (Intel Xeon).", "r²SCAN+rVV10 single point (8 atoms, 144 k-points): 27 s on 4 vCPUs (Intel Xeon).", "Together these used 3.2 vCPU-minutes."]}}